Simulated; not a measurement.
{"formula": "Ag3Bi3NpS8", "space_group": "R-3m", "property": "Bader charges", "method": {"name": "r²SCAN, with Bader's analysis of the density", "program": "our DFT code", "known_error": "In our tests on over 100 crystals, our DFT code's and VASP's mean charges of an element differed by 0.01 e in the median, and by about 0.3 e at most, in perchlorates, where our DFT code's match a calculation with all the electrons."}, "notes": ["A Bader charge is not an oxidation state: in a salt it's usually smaller, and in an alloy it also counts how the atoms share the space.", "Our own script averages the atoms' charges, and gives any maximum of the density on a bond between two like atoms of a non-metal or metalloid to those atoms.", "The values leave out spin–orbit coupling.", "The remaining notes are on the crystal's structure and ground state.", "A partly filled 5f shell has several states in r²SCAN, and a calculation can end in one that is up to 0.1 eV per atom above the lowest, with another gap and another ranking of the magnetic orders.", "The ground state's moments on neptunium are the spins alone, without the orbital moments that spin–orbit coupling brings. The real moments on neptunium, and their order, may be quite different, or they may vanish.", "r²SCAN puts the filled 5f levels of neptunium too high and the empty ones too low, so the real gap may be much wider than r²SCAN's. The ground state leaves out spin–orbit coupling, which may narrow or close its gap.", "r²SCAN can choose the wrong magnetic order, or give one to a crystal that really has none."], "caution": "The crystal's structure or ground state is in some doubt; see the notes after the results.", "values": {"mean_charges_e": {"Ag": 0.5, "Bi": 1.35, "Np": 2.02, "S": -0.95}, "mean_basin_volumes_Å3": {"Ag": 18.9, "Bi": 21.9, "Np": 18.9, "S": 26.2}}, "structure": {"cell": {"a": 8.108, "c": 18.572}, "sites": [["Ag", "9d", 0.5, 0, 0.5], ["Bi", "9e", 0.5, 0, 0], ["Np", "3a", 0, 0, 0], ["S", "6c", 0, 0, 0.2468], ["S", "18h", 0.1604, 0.8396, 0.0819]], "relaxed_in": "r²SCAN", "starting_structure": "a calculated one from the Alexandria database"}, "ground_state": {"method": "r²SCAN", "program": "our DFT code", "energy_above_hull_meV_per_atom": 8, "magnetic_order": "ferromagnetic", "kind_of_order_is_decided_in_this_method": false}, "notes_on_the_results": {"notes": ["The remaining notes are on the crystal's structure and ground state.", "The magnetic order is undecided, since the states that were compared may fill their orbitals differently."]}, "run_times": {"this_property": ["Our DFT code, r²SCAN single point with Bader charges (15 atoms, 5×5×5 k-mesh, spin-polarised): 30 s on 16 vCPUs (Intel Xeon)."]}}